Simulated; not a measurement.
{"formula": "SrGa2Ge2", "space_group": "P-3m1", "property": "electric field gradients and quadrupole couplings", "method": {"name": "r²SCAN", "program": "dft", "known_error": "In our tests on 74 crystals, 83 quadrupole couplings of various elements lay typically 10% from the measured ones, and within 25% four times in five, though small ones can be far off."}, "notes": ["The gradients are for atoms at rest. Vzz is the tensor's principal value of largest size. A coupling is the size of eQVzz/h, for the isotope's tabulated quadrupole moment Q (Stone, IAEA, INDC(NDS)-0833, 2021)."], "caution": "Some of these results are doubtful; see the notes after them.", "values": {"sites": {"Sr": {"Vzz_1e21_V_per_m2": 0.15, "asymmetry": 0.0, "isotope": "87Sr", "quadrupole_coupling_size_MHz": 1.11, "highest_NQR_line_MHz": 0.185}, "Ga": {"Vzz_1e21_V_per_m2": 2.71, "asymmetry": 0.0, "Vzz_axis": "along c (towards a neighbouring Ge)", "isotope": "69Ga", "quadrupole_coupling_size_MHz": 11.2, "highest_NQR_line_MHz": 5.61}, "Ge": {"Vzz_1e21_V_per_m2": -2.99, "asymmetry": 0.0, "isotope": "73Ge", "quadrupole_coupling_size_MHz": 14.2, "highest_NQR_line_MHz": 2.36}}}, "structure": {"cell": {"a": 4.241, "c": 7.452}, "sites": [["Sr", "1a", 0, 0, 0], ["Ga", "2d", "1/3", "2/3", 0.3652], ["Ge", "2d", "1/3", "2/3", 0.7261]], "relaxed_in": "r²SCAN", "starting_structure": "a calculated one from the Alexandria database"}, "ground_state": {"method": "r²SCAN", "program": "dft", "energy_above_hull_meV_per_atom": 36, "magnetic_order": "none"}, "notes_on_the_results": {"notes": ["By Löwdin's projections, Ga's p orbital along the axis of Vzz holds 0.61 electrons, and the two across it 0.63 each on average. These counts move charge from anions to cations, so they compare only between sites with like neighbours, and to about 0.03 electron. In our tests an imbalance of under 0.2 electron followed the gradient poorly.", "At Sr and Ge, a coarser mesh of k-points may change the gradient by up to a quarter, or by 0.04 × 10²¹ V/m² where it is small."]}, "run_times": {"this_property": ["r²SCAN single point with electric field gradients (5 atoms, 3,993 k-points): 12 s on 16 vCPUs (Intel Xeon).", "r²SCAN single point with electric field gradients (5 atoms, 1,944 k-points): 35 s on 4 vCPUs (Intel Xeon).", "r²SCAN single point (5 atoms, 972 k-points): 27 s on 4 vCPUs (Intel Xeon).", "Together these used 7.3 vCPU-minutes."]}}